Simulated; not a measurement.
{"formula": "NaSbO3", "space_group": "R-3", "property": "large polarons", "method": {"name": "r²SCAN, by Fröhlich's model and Feynman's solution of it, from the band masses, the Born charges and the vibrations at Γ", "program": "dft", "known_error": "In our tests on six simple semiconductors and halides, the electrons' coupling lay within 20% of the value that follows from measurements in five (listed by Devreese, arXiv:cond-mat/0004497) and was half of it in CuCl (whose measured phonon we took from memory), and holes, edges of d or f bands and compounds of Pb, Bi or Po weren't tested."}, "notes": ["Spin–orbit coupling is left out. Where an edge is made of the levels of Sb, other than s levels, it can change that carrier's mass severalfold, and the other values change with the mass.", "Masses are in electron masses, at the polar phonons' energy from each band edge, and α is the Fröhlich coupling. The model leaves out short-range forces, which can trap a carrier whatever its α.", "Here k is in the reciprocal vectors of the cell that is given.", "The remaining notes are on the crystal's structure and ground state.", "The gap in r²SCAN is typically 20 to 30% too narrow, by our tests."], "caution": "The crystal's structure or ground state is in some doubt; see the notes after the results.", "structure": {"cell": {"a": 5.313, "c": 15.901}, "sites": [["Na", "6c", 0, 0, 0.1396], ["Sb", "6c", 0, 0, 0.3393], ["O", "18f", 0.0102, 0.3881, 0.9295]], "relaxed_in": "r²SCAN", "starting_structure": "a measured one from the Crystallography Open Database"}, "values": {"electron_frohlich_coupling": 1.78, "electron_polaron_binding_meV": 119, "electron_polaron_mass_m_e": 0.59, "hole_frohlich_coupling": 7.61, "hole_polaron_binding_meV": null, "hole_polaron_mass_m_e": null, "mean_longitudinal_polar_phonon_meV": 66}, "ground_state": {"method": "r²SCAN", "program": "dft", "energy_above_hull_meV_per_atom": 0, "magnetic_order": "none"}, "notes_on_the_results": {"notes": ["ε∞ is 3.10 and ε₀ is 7.37, and 1/ε∞ − 1/ε₀, as a mean over directions, is 0.187. The longitudinal polar modes that screen most lie between 30 and 86 meV.", "Electrons, at Γ: the conductivity mass is 0.42, and α uses ⟨√m⟩² = 0.42. Summed over the polar modes, α is 1.78, and with a mean phonon of 65 meV the length √(ħ/2mω) is 11.9 Å. The polaron is bound by 119 meV, and its mass is 0.59.", "Holes, at a point near k = (0.51, −0.33, 0.41): the conductivity mass is 10, and α uses ⟨√m⟩² = 7.6. Summed over the polar modes, α is 7.61, and with a mean phonon of 65 meV the length √(ħ/2mω) is 2.8 Å. The polaron is bound by 591 meV, and its mass is 270. By direction and band, the masses run from about 4.3 to 17 or more, so one mass stands for them only roughly. The polaron's binding and mass count as no value, since so strongly coupled a carrier may well trap itself and hop, which a large polaron's model doesn't describe. Many carriers would lie further from the edge than the band was followed, so the conductivity mass and the polaron's mass are rough.", "Each band within 0.12 eV of an edge is calculated out to 0.4 Å⁻¹ from it, and interpolated smoothly between the calculated directions. The conductivity mass is from the carriers' mean squared speed in those bands, by Boltzmann's weights. Their kT is set to two fifths of the phonons' energy, so that a parabolic band's current would be carried at that energy.", "For the coupling and the range of masses, a band is taken as a parabola in each direction, which understates α and the polaron's mass where it flattens further out. Where it doesn't reach the phonons' energy, the parabola is fitted where it comes nearest to that, and is rough. In the coupling, a split-off band counts by its Boltzmann factor at 300 K, or is left out if it's over 0.04 eV away and flat in some direction. A polaron's mass is the conductivity mass times the factor that Feynman's whole solution gives for the ellipsoid that best fits its band.", "The remaining notes are on the crystal's structure and ground state.", "Learned potentials relaxed some other structures of this formula and put them higher, and DFT didn't calculate them, so one may still be lower."]}, "run_times": {"this_property": ["r²SCAN DFPT Γ-point phonons, permittivity and Born charges with their ground state (10 atoms, 81 k-points, further k-points of its own for the field's response): 28 s on 4 vCPUs (AMD EPYC 9R45).", "r²SCAN single point with band energies, 2 runs (10 atoms, 81 k-points): 7 s (bands at 1 k-point) and 18 s (bands at 77 k-points) on 4 vCPUs (Intel Xeon).", "r²SCAN single point with band energies (10 atoms, 81 k-points, bands at 393 k-points): 13 s on 16 vCPUs (Intel Xeon).", "Together these used 7.0 vCPU-minutes."]}}